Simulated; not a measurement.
{"formula": "Cu3N", "space_group": "Pm-3m", "property": "the optical frequencies, with the atoms that move in each", "method": {"name": "lattice dynamics at Γ, starting from the crystal as relaxed in vdW-DF2", "program": "VASP 6.6.1", "run_in": "vdW-DF2", "as_run": ["VASP calculated the vibrations at Γ from displacements in vdW-DF2, for the relaxed crystal."], "in_general": "The harmonic frequencies at the zone centre of the primitive cell are calculated in the ground state's own method and magnetic order, for a metal or an insulator. They leave out the longitudinal shift, anharmonicity and the rest of the zone, so they can't show that a crystal is stable. Against 15 or more crystals' measurements, r²SCAN's and HSE06's highest frequency was typically 2 or 3% off, more if soft. Our DFT code gives the force constants, or VASP the forces on displaced atoms, from which our own scripts take them. The scripts impose the crystal's symmetry and the acoustic sum rule, and find the modes."}, "notes": ["VASP calculated the vibrations at Γ from displacements in vdW-DF2, for the relaxed crystal."], "structure": {"cell": {"a": 3.94}, "sites": [["Cu", "3c", 0, 0.5, 0.5], ["N", "1b", 0.5, 0.5, 0.5]], "relaxed_in": "vdW-DF2", "starting_structure": "a measured one from the Crystallography Open Database"}, "values": {"lowest_optical_vibration_at_Γ_in_cm⁻¹": 70, "highest_vibration_at_Γ_without_the_longitudinal_shift_in_cm⁻¹": 542}, "notes_on_the_results": {"notes": ["Optical vibrations at Γ in cm⁻¹, each with the element that has the largest share of its kinetic energy: 70 (×3, 100% Cu), 131 (×3, 89% Cu), 542 (×3, 82% N). In a polar crystal these are the transverse frequencies.", "Each element's frequency in cm⁻¹, if one of its atoms moved in every primitive cell, all in step, with the other atoms held, as a root mean square over sites and directions: Cu 157 and N 493. That leaves out the forces between an atom and its own copies, the nearest 3.9 Å away, so an atom that moved alone could be far faster. The root mean square of all the frequencies at Γ, with the three acoustic ones as zero, is 281 cm⁻¹."]}, "run_times": {"this_calculation": ["VASP, vdW-DF2 forces in one displaced cell for Γ phonons, 6 runs (4 atoms, 500 k-points): 36 to 70 s each on 16 vCPUs, summing to 5.5 min."]}}